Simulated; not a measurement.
{"formula": "CsK2MgBr5", "space_group": "Immm", "property": "orbital make-up of the electronic states", "method": {"name": "r²SCAN+rVV10, with Löwdin's projections of the states", "program": "our DFT code", "known_error": "In our tests on 61 crystals, our DFT code and VASP agreed within 0.05 eV on a centre and 1 point on a share nine times in ten, but another choice of orbitals often changes a share by 10 to 60% of itself, and typically moves a centre by 0.1 eV, or by 0.3 for an early metal's d and 0.7 for a metal's p."}, "notes": ["Our DFT code projects the states on free atoms' orbitals, made orthogonal by Löwdin's method, and our own script averages over energy, so counts and shares are approximate.", "A shell's centre is the mean energy of the middle 80% of its filled states, over all its element's atoms, and its marks are the means around their 10% and 90% points. Its count includes its share of the bonds, so a formally empty shell has one too.", "Energies are from the valence-band top, and states are counted down to −17 eV. A shell may have gaps between its marks, so its centre is a mean and needn't be a level. Weight in a distant band can pull a mark far out, and the centre too.", "The shares of the highest filled and the lowest empty state are means over any states that are degenerate with them. Those within 0.3 eV can differ, since a flatter band nearby can outweigh that state.", "The empty d shell of Cs isn't projected on, so the other atoms' shares take in part of that weight.", "These states are calculated without spin–orbit coupling, which would split Br 4p and Cs 5p.", "The remaining notes are on the crystal's structure and ground state.", "The gap of a halide in r²SCAN+rVV10 is typically 25 to 35% too narrow, by our tests."], "caution": "Some of these results are doubtful; see the notes after them.", "structure": {"cell": {"a": 5.181, "b": 7.764, "c": 15.295}, "sites": [["Cs", "2a", 0, 0, 0], ["K", "4j", 0.5, 0, 0.2918], ["Mg", "2c", 0.5, 0.5, 0], ["Br", "2d", 0.5, 0, 0.5], ["Br", "8l", 0, 0.2406, 0.3727]], "relaxed_in": "r²SCAN+rVV10", "starting_structure": "a calculated one from the Alexandria database"}, "values": {"filled_shells": {"Cs 5p": {"electrons_per_atom": 6.0, "centre_eV": -6.64, "lower_mark_eV": -6.7, "upper_mark_eV": -6.6}, "K 3p": {"electrons_per_atom": 6.0, "centre_eV": -11.99, "lower_mark_eV": -12.1, "upper_mark_eV": -11.9}, "Br 4p": {"electrons_per_atom": 5.8, "centre_eV": -1.12, "lower_mark_eV": -2.5, "upper_mark_eV": -0.3}}, "shares_within_0.3_eV_of_the_valence_band_top_percent": {"Br 4p": 99, "the rest": 1}, "shares_within_0.3_eV_of_the_conduction_band_bottom_percent": {"Br 4p": 3, "the rest": 97}, "shares_of_the_highest_filled_state_percent": {"Br 4p": 100}, "shares_of_the_lowest_empty_state_percent": {"Br 4p": 1, "the rest": 99}}, "ground_state": {"method": "r²SCAN+rVV10", "program": "our DFT code", "energy_above_hull_meV_per_atom": 28, "magnetic_order": "none"}, "notes_on_the_results": {"notes": ["The highest energy at which Cs 5p holds most of the states is −6.51 eV, and the next band begins 2.65 eV above that. The highest energy at which K 3p holds most of the states is −11.86 eV, and the next band begins 5.15 eV above that.", "The rest of the states lies in shells that aren't named, such as most elements' outer s, or in no orbital, as between the atoms. At the conduction-band bottom it is so large that the named shells are a poor description. Most metals' empty p shells aren't projected on, so their neighbours' counts and shares take in part of that weight."]}, "run_times": {"this_property": ["Our DFT code, r²SCAN+rVV10 single point with density of states (9 atoms, 5×5×5 k-mesh, 12×12×12 k-mesh for the density of states): 33 s on 16 vCPUs (Intel Xeon)."]}}